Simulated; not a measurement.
{"formula": "HfSnO4", "space_group": "I4_1md", "property": "band gap under pressure", "method": {"name": "r²SCAN, from cells of slightly less and more volume with the shape and atoms relaxed, at 0 K", "program": "dft", "known_error": "In our tests of r²SCAN on nine mostly stiff crystals without moments, the gap's dE/d ln V was on average 1.0 eV from the measured one and its dE/dP 7 meV per GPa, though a soft crystal's error per GPa can be many times that."}, "notes": ["The slopes leave out spin–orbit coupling, which can change them.", "The remaining notes are on the crystal's structure and ground state.", "The gap in r²SCAN is typically 20 to 30% too narrow, by our tests."], "caution": "The crystal's structure or ground state is in some doubt; see the notes after the results.", "values": {"gap_slope_with_pressure_meV_per_GPa": 42.7, "gap_slope_with_log_volume_eV": -9.11, "least_direct_gap_slope_with_log_volume_eV": -9.11, "hydrostatic_bulk_modulus_GPa": 213}, "structure": {"cell": {"a": 6.788, "c": 6.439}, "sites": [["Hf", "4a", 0, 0, 0], ["Sn", "4a", 0, 0, 0.4966], ["O", "8b", 0, 0.1952, 0.7461], ["O", "8b", 0, 0.1949, 0.25]], "relaxed_in": "r²SCAN", "starting_structure": "a calculated one from the Alexandria database"}, "ground_state": {"method": "r²SCAN", "program": "dft", "energy_above_hull_meV_per_atom": 50, "band_gap_eV": 3.02, "band_gap_with_spin_orbit_eV": 3.02, "magnetic_order": "none"}, "notes_on_the_results": {"notes": ["With 2% less and more volume (steps of 0.02 in ln V), and the shape and atoms relaxed, the pressure changes by +4.47 and −4.07 GPa, which is a bulk modulus of 213 GPa. Each 1% of volume changes a by 0.40% and c by 0.20%.", "The r²SCAN gap changes by +184 meV when squeezed and by −180 meV when stretched, so dE/d ln V is −9.11 eV and dE/dP is 42.7 meV per GPa.", "The gap stays direct, so the least direct gap has nearly the same slope.", "The remaining notes are on the crystal's structure and ground state.", "Learned potentials relaxed some other structures of this formula and put them higher, and DFT didn't calculate them, so one may still be lower."]}, "run_times": {"this_property": ["r²SCAN relaxation in a fixed cell, 5 runs (12 atoms, 256 k-points): from 11 s (1 step) to 23 s (5 steps) on 16 vCPUs (Intel Xeon), summing to 79 s.", "r²SCAN single point with band energies, 3 runs (12 atoms, 4×4×4 k-mesh, bands at 38 k-points): 9 to 19 s each on 4 vCPUs (Intel Xeon), summing to 39 s.", "Together these used 24 vCPU-minutes."]}}